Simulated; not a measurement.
{"formula": "Sc4RuPt2", "space_group": "R-3m", "property": "orbital make-up of the electronic states", "method": {"name": "r²SCAN, with Löwdin's projections of the states", "program": "our DFT code", "known_error": "In our tests on 61 crystals, our DFT code and VASP agreed within 0.05 eV on a centre and 1 point on a share nine times in ten, but another choice of orbitals often changes a share by 10 to 60% of itself, and typically moves a centre by 0.1 eV, or by 0.3 for an early metal's d and 0.7 for a metal's p."}, "notes": ["Our DFT code projects the states on free atoms' orbitals, made orthogonal by Löwdin's method, and our own script averages over energy, so counts and shares are approximate.", "A shell's centre is the mean energy of the middle 80% of its filled states, over all its element's atoms, and its marks are the means around their 10% and 90% points. Its count includes its share of the bonds, so a formally empty shell has one too.", "Energies are from the Fermi level, and states are counted down to −12 eV, or −17 for Sc 3d. A shell may have gaps between its marks, so its centre is a mean and needn't be a level. Weight in a distant band can pull a mark far out, and the centre too.", "Densities of states are of both spins, and are converged to about 5%, except beside narrow peaks and in dips. Those at the Fermi level are averaged over about 0.1 eV, so beside a steep edge they take in its tail.", "The rest of the states lies in shells that aren't named, such as most elements' outer s, or in no orbital, as between the atoms. Most metals' empty p shells aren't projected on, so their neighbours' counts and shares take in part of that weight.", "The d shell of Sc is wide enough to take in part of the neighbours' states, so its weight in the filled states and at the Fermi level can be too high.", "These states are calculated without spin–orbit coupling, which would split Pt 5d."], "values": {"filled_shells": {"Sc 3d": {"electrons_per_atom": 1.8, "centre_eV": -2.24, "lower_mark_eV": -4.5, "upper_mark_eV": -0.3}, "Ru 4d": {"electrons_per_atom": 7.6, "centre_eV": -1.88, "lower_mark_eV": -4.0, "upper_mark_eV": -1.2}, "Pt 5d": {"electrons_per_atom": 8.9, "centre_eV": -3.99, "lower_mark_eV": -4.5, "upper_mark_eV": -3.0}}, "states_at_the_fermi_level_per_eV_per_atom": 0.5, "mean_states_per_eV_per_atom_in_ranges_from_the_fermi_level": {"−1.5 to 0 eV": 0.7, "−0.3 to 0 eV": 0.56, "0 to 0.3 eV": 0.45, "0 to 1.5 eV": 0.69}, "shares_at_the_fermi_level_percent": {"Sc 3d": 55, "Ru 4d": 5, "Pt 5d": 4, "the rest": 37}, "states_at_the_fermi_level_per_eV_per_atom_of_its_element": {"Sc 3d": 0.47, "Ru 4d": 0.17, "Pt 5d": 0.062}}, "structure": {"cell": {"a": 4.554, "c": 22.307}, "sites": [["Sc", "6c", 0, 0, 0.1248], ["Sc", "6c", 0, 0, 0.3759], ["Ru", "3a", 0, 0, 0], ["Pt", "6c", 0, 0, 0.2506]], "relaxed_in": "r²SCAN", "starting_structure": "a calculated one from the Alexandria database"}, "ground_state": {"method": "r²SCAN", "program": "our DFT code", "energy_above_hull_meV_per_atom": 9, "magnetic_order": "none"}, "notes_on_the_results": {"notes": ["Within 1.5 eV of the Fermi level the density of states, per eV and atom and averaged over about 0.1 eV, is highest (1.65) at −1.45 eV. It stays above half of that from −1.93 to −1.23 eV, which reaches beyond those 1.5 eV. Within 1.5 eV of the Fermi level it is lowest (0.22) at +0.70 eV."]}, "run_times": {"this_property": ["Our DFT code, r²SCAN single point with density of states (7 atoms, 9×9×9 k-mesh, 17×17×17 k-mesh for the density of states): 23 s on 16 vCPUs (AMD EPYC)."]}}